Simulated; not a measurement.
{"formula": "Sr2Pd3CuAs4", "space_group": "P-4m2", "property": "optical response and colour of a metal", "method": {"name": "r²SCAN", "program": "dft", "known_error": "In our tests on 21 metals, its reflectance near 633 nm missed the measured one by 4 percentage points in the median, but by 19 to 28 in copper, TiN and AuAl₂, and in an earlier test by 38 in VN."}, "notes": ["The spectrum is that of independent particles, without local fields or spin–orbit coupling. The free electrons' damping isn't calculated, but taken as 0.1 eV. The transitions between bands are smeared by 0.1 eV, and their lifetimes, which would smooth peaks and dips, are left out.", "A reflectance is a flat surface's at normal incidence, and the colour is that of its mirror reflection in daylight. They and ε are means over polarisations. The film is free-standing and has that mean ε, and the sunlight is AM1.5G. The sphere is far smaller than the wavelength, and a value for a range is a mean over photon energy. The dip is the lowest clear local minimum from 390 to 750 nm, and its place is only rough.", "The lowest plasmon is taken as the first energy at which ε₁ rises through zero with an ε₂ under 2, or under 5 if that zero is sharp. The strongest peak of energy loss can lie far higher. Over 8 eV ε₁ often grazes zero, so the plasmon can be many eV wide, and another zero could have counted. Its energy hasn't been tested against measurement."], "structure": {"cell": {"a": 4.408, "c": 10.155}, "sites": [["Sr", "2g", 0, 0.5, 0.2478], ["Pd", "1a", 0, 0, 0], ["Pd", "2g", 0, 0.5, 0.6218], ["Cu", "1b", 0.5, 0.5, 0], ["As", "1c", 0.5, 0.5, 0.5], ["As", "1d", 0, 0, 0.5], ["As", "2g", 0, 0.5, 0.8701]], "relaxed_in": "r²SCAN", "starting_structure": "a calculated one from the Alexandria database"}, "values": {"unscreened_plasma_energy_of_free_electrons_eV": 4.09, "least_unscreened_plasma_energy_over_polarisations_eV": 3.13, "polarisation_of_plasmon_and_onset": "across c", "lowest_plasmon_eV": 13.78, "interband_onset_eV": null, "reflectance_percent": {"450 nm": 22, "550 nm": 49, "633 nm": 60, "650 nm": 62}, "permittivity_at_633_nm": {"ε1": -6.1, "ε2": 7.4}, "dip_in_reflectance": {"wavelength_nm": 450, "reflectance_percent": 22}, "interband_ε2": {"0.5 eV": 67, "0.75 eV": 45, "1 eV": 36, "1.25 eV": 25, "1.5 eV": 14, "2 eV": 6.9, "3 eV": 5.7, "5 eV": 7.2}, "plasmonic_quality_−ε1/ε2_at_633_nm": 0.82, "colour_CIELAB": {"L*": 75, "a*": 4, "b*": 33, "C*": 33}, "sunlight_absorbed_by_an_opaque_piece_percent": 40, "daylight_through_a_10_nm_film_percent": 56, "width_of_hyperbolic_range_eV": 0.0, "absorption_of_a_small_sphere_in_water_um2_per_um3": {"400 to 700 nm": 30, "700 to 1350 nm": 5.7}, "mean_interband_ε2_from_800_to_2500_nm": 35}, "ground_state": {"method": "r²SCAN", "program": "dft", "energy_above_hull_meV_per_atom": 16, "magnetic_order": "none"}, "notes_on_the_results": {"notes": ["The free electrons' plasma energy is 4.09 eV (4.5 across c and 3.1 along c). The plasmon is given for light polarised across c, where the crystal conducts best. That polarisation's ε₁ first rises through zero at 2.49 eV, but with an ε₂ of 4.5 that is too damped to count as a plasmon. With such a loss a zero counts only if its width is under a fifth of its energy, and this one's width is 0.65 eV. The lowest zero that is sharp, or has little loss, is the plasmon at 13.78 eV.", "Up to 8 eV, the mean ε₂ of the transitions between bands has a local peak of 8.7 at 3.6 eV. For light polarised across c, the ε₂ of the transitions between bands is already over 1 at 0.3 eV, the lowest energy that is looked at, so no onset is given. A clear window, in which it stays under 1 just above the plasmon, is looked for only where the plasmon lies under 5 eV.", "At 633 nm, depending on the polarisation, it reflects 61% across c and 58% along c, a contrast of 3 points.", "Between 0.5 and 5 eV, a small sphere of it in water absorbs with its most prominent peak at 2.34 eV, where its cross-section for each volume is 51 μm² per μm³ and ε is −2.0 + 4.0i for the polarisation that absorbs most. The sphere's plasmon needs ε₁ near −3.5 and a small ε₂.", "From 6.44 eV to 7.60 eV, ε₁ is negative for one polarisation and positive for another, and that is the widest of several such stretches. But to count as hyperbolic it has to be larger in size than ε₂ in both, and no such range is 0.05 eV wide. Within that stretch it comes nearest at 7.45 eV, where ε is −0.57 + 5.8i across c and 0.60 + 6.2i along c."]}, "run_times": {"this_property": ["r²SCAN single point with independent-particle optics (10 atoms, 294 k-points, 147-point k-mesh for the optics, 161 bands, k·p interpolation between the k-points): 82 s on 4 vCPUs (AMD EPYC)."]}}